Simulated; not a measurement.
{"formula": "NaSnN", "space_group": "P6_3mc", "property": "band gap", "method": {"name": "HSE06, without phonons or spin–orbit coupling, but for the values that name the coupling", "program": "dft", "known_error": "In our tests on 150 semiconductors to which it gave 1 to 4 eV, HSE06 missed the measured gap by 0.3 eV on average, and was up to about 1 eV too narrow in ionic ones."}, "notes": ["The change that spin–orbit coupling makes to the gap is from HSE06 made self-consistent with it.", "The remaining notes are on the crystal's structure and ground state.", "One of its competing phases is an azide, and r²SCAN makes azides too stable beside N₂. So an azide can seem stable though the real one would release energy by giving off N₂."], "structure": {"cell": {"a": 3.32, "c": 10.806}, "sites": [["Na", "2b", "1/3", "2/3", 0], ["Sn", "2a", 0, 0, 0.2443], ["N", "2b", "1/3", "2/3", 0.6456]], "relaxed_in": "r²SCAN+rVV10", "starting_structure": "a measured one from the Crystallography Open Database"}, "values": {"band_gap_eV": 1.79, "gap_type": "indirect", "valence_top_at": "K", "conduction_bottom_at": "Γ", "least_direct_gap_eV": 2.24, "least_direct_gap_at": "Γ", "band_gap_with_spin_orbit_eV": 1.79, "least_direct_gap_with_spin_orbit_eV": 2.23}, "ground_state": {"method": "r²SCAN+rVV10", "program": "dft", "energy_above_hull_meV_per_atom": 0, "band_gap_eV": 1.51, "band_gap_with_spin_orbit_eV": 1.49, "magnetic_order": "none"}, "run_times": {"this_property": ["HSE06 single point with band energies, 2 runs (6 atoms): 6 s (50 k-points, bands at 2 k-points) and 14 s (147 k-points, bands at 4 k-points) on 16 vCPUs (AMD EPYC).", "HSE06+SOC single point with band energies (6 atoms, 50 k-points, bands at 2 k-points): 38 s on 16 vCPUs (AMD EPYC).", "Together these used 15 vCPU-minutes."]}}